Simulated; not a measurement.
{"formula": "AgTaTeO6", "space_group": "P-31c", "property": "Seebeck coefficient against doping and temperature", "of": {"carriers": "holes"}, "method": {"name": "Boltzmann equation at a constant relaxation time, on r²SCAN's bands with spin–orbit coupling", "program": "The DFT code and BoltzTraP2 26.3.1", "known_error": "In our only tests with gaps over 1 eV in r²SCAN, on three oxides and TiCoSb, whose gaps reach 2.2 eV, it fell short of all 14 measured coefficients, typically by a third. Our checks add no k-points between the lines that a note describes, so a value can occasionally be off by several times what they show, above all where many bands cross near an edge, as in a supercell."}, "notes": ["Each mass is that of one parabolic band with as many holes and the same conductivity or Seebeck coefficient. Those are of the holes alone, and count the undoped crystal's own among them.", "The values without an axis are for grains of all orientations side by side.", "While one sign of carrier conducts, the coefficient depends on how the relaxation time changes with energy, and not on its length. The second set of values has scattering in proportion to the density of states, which in doped crystals missed measurements by more, nearly always falling short, and sometimes had the wrong sign.", "Doping only moves the Fermi level in the static crystal's bands, which is crude at 10²¹ per cm³. Phonon drag and polarons are left out, and whether the crystal can be so doped or so heated isn't calculated.", "The remaining notes are on the crystal's structure and ground state.", "r²SCAN puts Cu's and Ag's filled d levels too high, so such a compound's gap is typically 0.8 to 1.5 eV too narrow, and can close."], "caution": "Some of these results are doubtful; see the notes after them.", "values": {"net_doping_per_cm3": [1e+18, 1e+19, 1e+20, 1e+21], "seebeck_coefficient_microvolt_per_K": {"300 K": [692, 494, 300, 132], "600 K": [782, 585, 388, 196], "900 K": [null, 575, 424, 228]}, "seebeck_coefficient_with_scattering_by_density_of_states_microvolt_per_K": {"300 K": [618, 420, 225, 56], "600 K": [712, 525, 328, 143], "900 K": [-632, 250, 377, 189]}, "seebeck_coefficient_by_axis_microvolt_per_K": {"a": {"300 K": [689, 491, 297, 129], "600 K": [775, 579, 381, 188], "900 K": [-399, 527, 416, 220]}, "c": {"300 K": [695, 497, 303, 135], "600 K": [790, 592, 395, 203], "900 K": [763, 630, 432, 236]}}, "conductivity_over_relaxation_time_1e18_per_ohm_m_s": {"300 K": [0.012, 0.12, 1.2, 9.3], "600 K": [0.0073, 0.073, 0.72, 6.4], "900 K": [0.02, 0.054, 0.52, 4.8]}, "conductivity_over_relaxation_time_by_axis_1e18_per_ohm_m_s": {"a": {"300 K": [0.01, 0.1, 0.97, 7.6], "600 K": [0.0059, 0.059, 0.58, 5.1], "900 K": [0.024, 0.043, 0.4, 3.7]}, "c": {"300 K": [0.016, 0.16, 1.6, 13], "600 K": [0.01, 0.1, 1.0, 9.0], "900 K": [0.01, 0.076, 0.75, 7.0]}}, "undoped_seebeck_coefficient_microvolt_per_K": {"600 K": -664, "900 K": -495}, "undoped_seebeck_coefficient_with_scattering_by_density_of_states_microvolt_per_K": {"600 K": -918, "900 K": -636}, "undoped_seebeck_coefficient_by_axis_microvolt_per_K": {"a": {"600 K": -806, "900 K": -582}, "c": {"600 K": 918, "900 K": 714}}, "undoped_conductivity_over_relaxation_time_1e18_per_ohm_m_s": {"600 K": 0.00051, "900 K": 0.028}, "undoped_conductivity_over_relaxation_time_by_axis_1e18_per_ohm_m_s": {"a": {"600 K": 0.00071, "900 K": 0.04}, "c": {"600 K": 0.00013, "900 K": 0.0057}}, "undoped_carriers_of_each_sign_per_cm3": {"600 K": 1.1e+16, "900 K": 6.7e+17}, "fermi_level_below_the_valence_band_top_eV": {"300 K": [-0.14, -0.08, -0.02, 0.05], "600 K": [-0.36, -0.24, -0.12, 0.01], "900 K": [-0.58, -0.42, -0.24, -0.05]}, "conductivity_mass_in_electron_masses": {"300 K": [2.3, 2.3, 2.4, 3.0], "600 K": [3.9, 3.9, 3.9, 4.4], "900 K": [5.4, 5.4, 5.4, 5.9]}, "seebeck_mass_in_electron_masses": {"300 K": [4.7, 4.7, 4.7, 5.1], "600 K": [4.7, 4.7, 4.7, 4.6], "900 K": [null, 4.2, 4.2, 4.0]}, "highest_power_factor_over_relaxation_time_1e10_W_per_m_K2_s": {"300 K": 17, "600 K": 24, "900 K": null}, "doping_at_that_power_factor_per_cm3": {"300 K": 7e+20, "600 K": 1e+21, "900 K": null}, "seebeck_coefficient_at_that_power_factor_microvolt_per_K": {"300 K": 159, "600 K": 196, "900 K": null}, "gap_of_these_bands_eV": 1.07}, "structure": {"cell": {"a": 5.292, "c": 10.195}, "sites": [["Ag", "2b", 0, 0, 0], ["Ta", "2c", "1/3", "2/3", 0.25], ["Te", "2d", "2/3", "1/3", 0.25], ["O", "12i", 0.0089, 0.3876, 0.6446]], "relaxed_in": "r²SCAN", "starting_structure": "a calculated one from the Alexandria database"}, "ground_state": {"method": "r²SCAN", "program": "dft", "energy_above_hull_meV_per_atom": 36, "magnetic_order": "none"}, "notes_on_the_results": {"notes": ["The undoped crystal's own electrons and holes change the coefficient by 10 μV/K or more up to 10¹⁹ per cm³ at 900 K, and the second set's often at heavier doping and lower temperature too. Those values, of which some even have their sign reversed, hang on the gap, and on giving electrons and holes the same relaxation time. r²SCAN usually makes a gap too narrow. HSE06 gives these bands a gap of 2.26 eV.", "The bands have a gap of 1.07 eV, against a gap of 1.10 eV without spin–orbit coupling.", "Within 0.3 eV of their top, the valence bands have maxima at M (3 valleys), at a point near k = (0.36, −0.18, 0.36) (6 valleys, 0.08 eV lower), at a point near k = (0.33, 0.33, 0.33) (2 valleys, 0.12 eV lower) and at Γ (one valley, 0.12 eV lower). Here k is in the reciprocal axes of the conventional cell. Valleys with a barrier of under 15 meV between them count as one. Where two bands cross, the interpolation can make the crossing look like a valley.", "The sums count the calculated bands' states within 1.2 eV of the band edges, with BoltzTraP2's limit on the Fermi function's argument (fd._FD_XMAX) set to 60. For the second set, our script finds the mean squared velocity at each energy in bins of 0.005 meV, on up to eight randomly shifted k-meshes.", "BoltzTraP2 interpolated the bands from 232 k-points that symmetry leaves distinct, and misses further points near the edges by about 3 meV. The crystal's lattice planes lie up to 10.2 Å apart, so each k-point near a band edge was put on a line of 16 across the zone, at right angles to those planes. As a check, the sums were repeated with lines of half as many, and with a Fourier series that is smoother from one line to the next, each time with other random shifts. That changes the given tables of Seebeck coefficients and conductivities by 5% or less, with a coefficient's size taken as at least 86 μV/K and at most 500. Any that it changes by over 5%, or doesn't give, is null, as is an axis's coefficient wherever its conductivity is. So is any mass or power factor that rests on one, or itself changes by over 10%, or whose best doping isn't settled.", "The undoped values hang on the gap, and the coefficient above all on the assumption that electrons and holes have the same relaxation time. At 600 K they hold only for a perfect crystal, since a real one's defects can outnumber so few carriers. At 300 K so few carriers cross the gap that they aren't given.", "The highest power factor is sought among the dopings of 10¹⁷ to 10²¹ per cm³ that give the coefficient the carriers' own sign, and leave the Fermi level within 0.5 eV of the gap. At 600 K it is still rising at one of those limits."]}, "run_times": {"this_property": ["r²SCAN+SOC single point with band energies, 3 runs (18 atoms, 48 k-points): from 9 s (bands at 28 k-points) to 26 s (bands at 91 k-points) on 16 vCPUs (AMD EPYC), summing to 46 s.", "r²SCAN+SOC single point with band energies (18 atoms, 48 k-points, bands at 153 k-points): 4.0 min on 16 vCPUs (Intel Xeon).", "BoltzTraP2, band interpolation and Boltzmann transport, 3 runs (18 atoms, 8 bands): from 6 s (128 irreducible k-points) to 7 s (232 irreducible k-points) on 4 vCPUs (AMD EPYC), summing to 19 s.", "BoltzTraP2, band interpolation and search for valleys (18 atoms, 8 bands, 85 irreducible k-points): 3 s on 4 vCPUs (AMD EPYC).", "Together these used 77 vCPU-minutes."]}}